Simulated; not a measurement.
{"formula": "MnPt", "space_group": "P4/mmm", "property": "barrier to an atom's migration", "of": {"atom": "Mn", "mechanism": "vacancy", "path": "the easiest"}, "method": {"name": "r²SCAN in a supercell, on paths from nudged elastic bands in the learned potential PET-OMat", "program": "The DFT code, with UPET 0.3.1 and ASE 3.30 for the paths", "known_error": "For vacancies in eight pure metals in our tests, plain r²SCAN missed measured barriers by 0.12 eV on average."}, "notes": ["The barrier is the least energy, above the lowest form of one isolated vacancy, at which the hops that were found join into an endless path. The energy to make the vacancy, its binding to other defects, and zero-point motion are left out.", "The supercell has 64 atoms and repeats every 10.9 Å, with the crystal's lattice held. The vacancy is neutral, since the crystal is a metal.", "The potential's own values and the size corrections come from structures that the learned potential PET-OMat relaxed and DFT didn't. The potential was trained on PBE.", "Only hops between Mn's own sites were tried, though in an alloy a path through another element's may be lower.", "Each energy has its own size correction, for the strain between the defect and its periodic copies, which the potential finds in a cell of 256 atoms.", "For such a defect a potential can be much farther from DFT than for a simple ion in a salt. PET-OMat takes no spins as input, and learned mostly from parallel ones.", "Fixed settings of the search for hops, unless a run says otherwise: BFGS relaxes the defect's forms to 0.015 eV/Å or for 150 steps, whichever comes first. A band starts with 5 to 9 images between its ends, and has springs of 1 eV/Å² and the improved tangent. FIRE moves it to 0.3 eV/Å or for 25 steps, and then, with its top image climbing and looser limits for the others, to 0.04 eV/Å or for 80 steps. A band that passes a resting place is split there. A top image that hasn't settled is then moved on its own, by BFGS. A hop is given up if its ends relax to other places, if over 0.12 eV/Å is left on its top image, or if an atom jumps over 2.2 Å between images. In a larger cell BFGS relaxes each form and saddle to 0.01 eV/Å or for 110 steps, with a saddle kept from moving along its band. Any band still running 120 minutes into the search is stopped, and so is any relaxation at 180 minutes.", "Fixed settings of DFT's correction of a hop: it takes up to 10 quasi-Newton steps, which start from the potential's force constants and move no atom over 0.2 Å. They end once the next is predicted to change the energy by under 0.02 eV, or 0.06 after the last that is allowed, and that change is added. A saddle whose first forces reach 0.15 eV/Å (rms) is also tested by a step off it, if any step is left.", "The values leave out spin–orbit coupling.", "The remaining notes are on the crystal's structure and ground state.", "r²SCAN can give a metal moments that are too large, or that the real one lacks, and can choose the wrong order.", "r²SCAN's large moments on Mn made several metals' volumes over 5% too large in our tests."], "caution": "Some of these results are doubtful; see the notes after them.", "values": {"barrier_eV": 1.31, "path_crosses_the_crystal": "in the ab plane", "hops_calculated_in_DFT": [{"between": "two Mn sites", "length_Å": 2.83, "direction": "along a", "saddle_above_the_lowest_form_eV": 1.31}], "neighbours_of_the_moving_atom": {"at_the_limiting_saddle": "4 Pt at 2.50 Å and 4 Mn at 3.04 to 3.12 Å", "nearest_other_atom_there": "Pt at 3.51 Å", "nearest_Pt_there_had_they_not_moved": "2.32 Å", "nearest_Pt_when_it_is_on_its_lattice_site": "8 at 2.71 Å"}, "size_correction_in_the_barrier_eV": 0.1, "by_the_learned_potential_alone": {"barrier_eV": 1.08, "energies_along_the_limiting_hop_without_size_correction_eV": [0.0, 0.26, 0.77, 0.99, 0.76, 0.25, 0.0], "limiting_hop_bows_by_Å": 0.0}}, "structure": {"cell": {"a": 2.834, "c": 3.659}, "sites": [["Mn", "1a", 0, 0, 0], ["Pt", "1d", 0.5, 0.5, 0.5]], "relaxed_in": "r²SCAN", "starting_structure": "a measured one from the Crystallography Open Database"}, "ground_state": {"method": "r²SCAN", "program": "dft", "energy_above_hull_meV_per_atom": 0, "magnetic_order": "antiferromagnetic"}, "notes_on_the_results": {"notes": ["The supercell's net moment is 4.9 μB with the vacancy at rest, and 4.9 at the saddle, where the moving Mn has 4.1. Each was started from one pattern of spins, and other states of the spins or orbitals, which weren't searched, could shift the barrier. Hops that differ only in the spins of their two sites count as one, so another of them may be lower.", "On the potential's vacancy and saddle, r²SCAN found forces of 0.09 eV/Å (rms). Relaxing them in r²SCAN moved atoms by up to 0.14 Å. That took 1 step for the vacancy and 1 step for the saddle.", "Joining hops into one network in all three directions takes 3.63 eV, by a calculation that rests partly on structures which only the potential relaxed.", "In the supercell the potential has 0.99 eV for the saddle that limits its own easiest path, and on the same structures, with no atom moved, a second potential, MACE-MPA-0, has 0.94 eV.", "The search follows a limited number of forms and hops, and can miss a lower path. Of 4 candidate hops, 3 were followed to a saddle."]}, "run_times": {"this_property": ["The learned potential PET-OMat, relaxations and nudged elastic bands for a vacancy's hops (63 atoms, at least 3 paths, minima and saddles relaxed again with 255 atoms): 1.8 min on 16 vCPUs (AMD EPYC).", "The learned potential PET-OMat, finite-difference Hessian to precondition DFT's steps, 2 runs (63 atoms): 48 to 51 s each on 4 vCPUs (AMD EPYC).", "r²SCAN single point, 4 runs (63 atoms, 75 k-points, spin-polarised): 4.4 to 25 min each on 16 vCPUs (AMD EPYC), summing to 54 min.", "Together these used 15 vCPU-hours."]}}